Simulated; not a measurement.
{"material": "AlN with Zn on 8.33% of the cation sites and Hf on 8.33% of the cation sites, stress-free", "wanted": "its permittivity, stiffness and piezoelectric constants", "series": ["AlN with 4 X on cation sites and 4 Hf on cation sites, in a cell of 48 formula units, stress-free: the element X changes", "AlN with 4 Zn on cation sites and 4 X on cation sites, in a cell of 48 formula units, stress-free: the element X changes", "AlN with n Zn on cation sites and n Hf on cation sites, in a cell of 48 formula units, stress-free: the number n changes", "Wurtzites with 4 Zn on cation sites and 4 Hf on cation sites, in a cell of 48 formula units, stress-free: the host changes"], "method": "Plane-wave PAW DFT in our DFT code, at 0 K, in a neutral periodic cell of 48 formula units, Al40Zn4Hf4N48, with a smooth cutoff centred at 570 eV (510 in HSE06). Structures were searched with the learned potential PET-MAD, and relaxed on the forces of r²SCAN+rVV10. The cations are in one fixed quasi-random arrangement. The cell's a and c are relaxed, and it keeps its hexagonal shape. Values in r²SCAN, PBEsol, LDA and HSE06 are each relaxed again in that functional, on its own lattice. Gaps are between the last filled and the first empty level on four k-points that include Γ, after a search for lower electronic states. Optical permittivities and Born charges are by perturbation theory, on k-points that our DFT code refines. The ions' harmonic response, the stiffness and the Berry phases are by finite differences on the k-point (¼, ¼, ¼), and in HSE06 on those four points.", "definitions": "Permittivities are relative and at fixed strain, stiffnesses are at fixed field, and piezoelectric constants are the proper ones. All are those of one domain, with no part from moving walls, hopping defects or a change of phase. Axis 3 is c, from a cation to the anion that it bonds along c, and the tensors are averaged about it. d33f = e33/C33 and e31f = e31 − e33·C13/C33 are a clamped film's, kt² = e33²/(e33² + ε₀·ε33·C33), and the sound speed is the longitudinal one at open circuit. The effective polar frequency is that at which one vibration with all the Born charges' strength would give the ions' part of the permittivity. The shifts are means along axis 3, for a field or a strain along it, and linearity is tested only there. Coordinations are Hoppe's effective ones.", "known_errors": ["Mean errors of r²SCAN+rVV10 against measurements at room temperature, with marks that were set beforehand: undoped wurtzites' stiffness, 5% on 15 values (mark 10%); undoped wurtzites' piezoelectric constants, 17% on 6 values (mark 20%); undoped wurtzites' static permittivity, 8% on 5 values (mark 15%); AlScN's stiffness, 5% on 14 values (mark 10%) and 8% on 6 changes with doping (mark 50%); AlScN's piezoelectric constants e, 10% on 11 values (mark 20%) and 22% on 2 changes with doping (mark 50%); AlScN's piezoelectric constants d, 13% on 7 values (mark 30%); d33 in wurtzite alloys other than AlScN, 57% on 4 values (mark 30%), which misses; their gain in d33, 37% on 6 changes with doping (mark 50%); AlN alloys' coupling, 36% on 7 values (mark 30%) and 65% on 2 changes with doping (mark 50%), which misses; AlN alloys' sound speed, 6% on 5 values (mark 7%) and 20% on 3 changes with doping (mark 50%); AlN alloys' static permittivity, 19% on 8 values (mark 20%); wurtzites' optical permittivity, 12% on 11 values (mark 10%) and 37% on 5 changes with doping (mark 50%), which misses.", "For AlN and its alloys alone, the sizes were off by these amounts: static permittivity −35 to +15% (9 values); constants e −13 to +24% (14 values); constants d −22 to +28% (9 values); coupling −4 to +94% (7 values); stiffness −16 to +14% (19 values); optical permittivity −6 to −3% (3 values).", "Most alloys' measured values are films' or resonators', and laboratories differ by up to about half, so that error may not all be the method's. Strained films, GaN's piezoelectric constants and hosts other than AlN, GaN and ZnO weren't checked against measurements.", "Against denser k-meshes, in three alloys, the semilocal permittivities, stiffnesses and e33 moved by 0.2% at most, and the shears' e by under 2%.", "In 8 polar cells VASP, along our DFT code's patterns of shifts, differed on average by 12.6% in the ions' part of ε33, 1.2% in e33 and 0.3% in C33.", "In 12 nitride alloys, the standard deviation between two or three quasi-random arrangements was 0 to 8% in e33, 1 to 12% in d33f and 0 to 5% in ε33."], "phases": {"wurtzite": {"static_permittivity_33": {"r²SCAN+rVV10": 11.33, "r²SCAN": 11.41, "PBEsol": 12.2, "LDA": 11.85, "HSE06": 11.34}, "static_permittivity_11": {"r²SCAN+rVV10": 8.55, "r²SCAN": 8.58, "PBEsol": 9.1, "LDA": 8.88, "HSE06": 8.48}, "optical_permittivity_33": {"r²SCAN+rVV10": 4.89, "r²SCAN": 4.87, "PBEsol": 5.36, "LDA": 5.26, "HSE06": 4.72}, "optical_permittivity_11": {"r²SCAN+rVV10": 4.61, "r²SCAN": 4.59, "PBEsol": 5.02, "LDA": 4.94, "HSE06": 4.48}, "e33_C_per_m2": {"r²SCAN+rVV10": 1.76, "r²SCAN": 1.69, "PBEsol": 1.85, "LDA": 1.93, "HSE06": 1.76}, "e31_C_per_m2": {"r²SCAN+rVV10": -0.66, "r²SCAN": -0.64, "PBEsol": -0.7, "LDA": -0.73, "HSE06": -0.66}, "e15_C_per_m2": {"r²SCAN+rVV10": -0.31, "r²SCAN": -0.29, "PBEsol": -0.33, "LDA": -0.35, "HSE06": -0.31}, "d33_pm_per_V": {"r²SCAN+rVV10": 7.6, "r²SCAN": 7.3, "PBEsol": 9.1, "LDA": 9.1, "HSE06": 7.8}, "d31_pm_per_V": {"r²SCAN+rVV10": -3.1, "r²SCAN": -2.9, "PBEsol": -3.7, "LDA": -3.7, "HSE06": -3.1}, "d15_pm_per_V": {"r²SCAN+rVV10": -2.9, "r²SCAN": -2.7, "PBEsol": -3.4, "LDA": -3.4, "HSE06": -2.9}, "d33f_pm_per_V": {"r²SCAN+rVV10": 5.43, "r²SCAN": 5.24, "PBEsol": 6.24, "LDA": 6.2, "HSE06": 5.53}, "e31f_C_per_m2": {"r²SCAN+rVV10": -1.3, "r²SCAN": -1.23, "PBEsol": -1.42, "LDA": -1.49, "HSE06": -1.3}, "thickness_coupling_kt2_percent": {"r²SCAN+rVV10": 8.7, "r²SCAN": 8.1, "PBEsol": 9.7, "LDA": 10.3, "HSE06": 8.8}, "C33_GPa": {"r²SCAN+rVV10": 323, "r²SCAN": 323, "PBEsol": 297, "LDA": 311, "HSE06": 318}, "C11_GPa": {"r²SCAN+rVV10": 363, "r²SCAN": 361, "PBEsol": 338, "LDA": 355, "HSE06": 362}, "C12_GPa": {"r²SCAN+rVV10": 144, "r²SCAN": 141, "PBEsol": 140, "LDA": 148, "HSE06": 143}, "C13_GPa": {"r²SCAN+rVV10": 117, "r²SCAN": 114, "PBEsol": 115, "LDA": 123, "HSE06": 117}, "C44_GPa": {"r²SCAN+rVV10": 107, "r²SCAN": 108, "PBEsol": 98, "LDA": 101, "HSE06": 108}, "sound_speed_along_c_km_per_s": {"r²SCAN+rVV10": 9.02, "r²SCAN": 9.01, "PBEsol": 8.72, "LDA": 8.85, "HSE06": 8.96}, "gap_eV": {"r²SCAN+rVV10": 2.91, "r²SCAN": 2.94, "PBEsol": 2.51, "LDA": 2.49, "HSE06": 3.77}, "lattice_constants_A": {"r²SCAN+rVV10": [3.162, 5.007], "r²SCAN": [3.166, 5.016], "PBEsol": [3.169, 5.012], "LDA": [3.143, 4.97], "HSE06": [3.166, 5.003]}, "what_explains_them_in_r²SCAN+rVV10": {"c_over_a": 1.584, "mean_u": 0.3852, "least_and_most_buckling_of_a_column_A": [0.34, 0.64], "volume_per_cation_site_A3": 21.67, "density_g_per_cm3": 4.353, "by_element": {"Al": {"coordination": 4.0, "bond_A": 1.894, "bader_charge_e": 2.5, "born_charge_11_33_e": [2.58, 2.73], "shift_against_N_pm_per_MV_per_cm": 0.24, "shift_against_N_pm_per_percent_of_strain": 0.96}, "Zn": {"coordination": 3.9, "bond_A": 2.035, "bader_charge_e": 1.09, "born_charge_11_33_e": [1.8, 1.98], "shift_against_N_pm_per_MV_per_cm": 0.34, "shift_against_N_pm_per_percent_of_strain": 1.0}, "Hf": {"coordination": 4.0, "bond_A": 2.037, "bader_charge_e": 2.33, "born_charge_11_33_e": [3.51, 4.19], "shift_against_N_pm_per_MV_per_cm": 0.44, "shift_against_N_pm_per_percent_of_strain": 2.09}, "N": {"coordination": 3.9, "bond_A": 1.911, "bader_charge_e": -2.37, "born_charge_11_33_e": [-2.59, -2.79]}}, "largest_shear_stress_that_the_held_shape_leaves_GPa": 0.2, "effective_polar_frequency_11_33_per_cm": [636, 534], "ions'_part_of_the_permittivity_33": {"linear": 6.44, "between fields of ±1 MV/cm": 6.44}, "with_the_ions_clamped": {"e33_C_per_m2": -0.51, "C33_GPa": 442}, "ions'_part_of_e33_C_per_m2": {"linear": 2.27, "between strains of ±0.5%": 2.27}}}}, "changes": {"from": "AlN, stress-free", "the wurtzite phase's static permittivity along c": {"r²SCAN+rVV10": 2.18, "r²SCAN": 2.24, "PBEsol": 2.41, "LDA": 2.32, "HSE06": 2.19, "methods_agree_on_the_sign": "yes"}, "the wurtzite phase's e33, in C/m²": {"r²SCAN+rVV10": 0.25, "r²SCAN": 0.23, "PBEsol": 0.26, "LDA": 0.29, "HSE06": 0.23, "methods_agree_on_the_sign": "yes"}, "the wurtzite phase's d33 with its plane clamped, in pm/V": {"r²SCAN+rVV10": 1.51, "r²SCAN": 1.43, "PBEsol": 1.76, "LDA": 1.77, "HSE06": 1.51, "methods_agree_on_the_sign": "yes"}, "the wurtzite phase's thickness coupling kt², in %": {"r²SCAN+rVV10": 1.9, "r²SCAN": 1.7, "PBEsol": 2.1, "LDA": 2.4, "HSE06": 1.7, "methods_agree_on_the_sign": "yes"}, "the wurtzite phase's C33, in GPa": {"r²SCAN+rVV10": -61, "r²SCAN": -61, "PBEsol": -57, "LDA": -60, "HSE06": -63, "methods_agree_on_the_sign": "yes"}}, "r²SCAN+rVV10_structure_of_the_wurtzite_phase": {"cell_A": [[9.485, 0.0, 0.0], [0.0, 10.952, 0.0], [0.0, 0.0, 10.014]], "fractional_positions": {"Al": "0.9992 0.9999 0.9982; 0.1658 0.2467 0.9985; 0.0019 0.1614 0.2510; 0.1651 0.4079 0.2494; 0.9996 0.9991 0.5019; 0.1644 0.2444 0.5023; 0.0001 0.1654 0.7499; 0.1638 0.4124 0.7536; 0.0049 0.5026 0.9945; 0.1603 0.7556 0.9944; 0.0019 0.6727 0.2541; 0.1637 0.9252 0.2516; 0.9976 0.5007 0.5079; 0.1623 0.7584 0.5046; 0.0004 0.6681 0.7497; 0.1658 0.9198 0.7507; 0.3330 0.0006 0.9967; 0.5011 0.2472 0.9987; 0.3321 0.1666 0.2499; 0.5002 0.4028 0.2474; 0.5028 0.2426 0.5018; 0.3341 0.1644 0.7504; 0.3326 0.4925 0.9981; 0.4997 0.7561 0.9894; 0.4998 0.9295 0.2542; 0.5010 0.7589 0.5093; 0.4992 0.9205 0.7508; 0.8324 0.2443 0.9933; 0.6660 0.1594 0.2517; 0.6686 0.9986 0.5009; 0.8336 0.2452 0.5057; 0.6652 0.1649 0.7503; 0.8344 0.4156 0.7544; 0.6624 0.4984 0.9892; 0.8379 0.7536 0.9930; 0.8365 0.9232 0.2522; 0.6713 0.4979 0.5119; 0.8366 0.7529 0.5075; 0.6685 0.6688 0.7513; 0.8343 0.9185 0.7509", "Zn": "0.3320 0.0025 0.5030; 0.5015 0.4097 0.7533; 0.3312 0.6710 0.7565; 0.6671 0.9999 0.0000", "Hf": "0.3277 0.6699 0.2268; 0.3346 0.4973 0.4992; 0.8372 0.4127 0.2428; 0.6683 0.6735 0.2471", "N": "0.9994 0.0023 0.1892; 0.1623 0.2472 0.1894; 0.9979 0.1653 0.4411; 0.1519 0.4114 0.4386; 0.9991 0.0023 0.6907; 0.1652 0.2486 0.6921; 0.0003 0.1660 0.9398; 0.1654 0.4137 0.9436; 0.0137 0.5086 0.1876; 0.1511 0.7624 0.1868; 0.9991 0.6646 0.4432; 0.1550 0.9150 0.4364; 0.9999 0.4993 0.6963; 0.1561 0.7567 0.6911; 0.0006 0.6657 0.9395; 0.1651 0.9189 0.9420; 0.3312 0.0024 0.1907; 0.5028 0.2420 0.1909; 0.3322 0.1813 0.4354; 0.5173 0.4106 0.4377; 0.3311 0.0000 0.7031; 0.4998 0.2373 0.6868; 0.3324 0.1682 0.9430; 0.4979 0.4147 0.9556; 0.3330 0.4832 0.1990; 0.5017 0.7682 0.1828; 0.3334 0.6788 0.4381; 0.5100 0.9141 0.4394; 0.3221 0.4961 0.6955; 0.5090 0.7545 0.6947; 0.3300 0.6639 0.9768; 0.4902 0.9149 0.9372; 0.6696 0.9983 0.2031; 0.8342 0.2370 0.1869; 0.6708 0.1655 0.4417; 0.8348 0.4153 0.4474; 0.6694 0.9997 0.6909; 0.8344 0.2509 0.6940; 0.6663 0.1763 0.9363; 0.8360 0.4170 0.9506; 0.6562 0.4964 0.1844; 0.8453 0.7570 0.1871; 0.6678 0.6653 0.4507; 0.8353 0.9146 0.4428; 0.6780 0.5047 0.6968; 0.8346 0.7506 0.6945; 0.6677 0.6676 0.9472; 0.8443 0.9129 0.9370"}}, "run_times": ["one phase's search with PET-MAD, and its r²SCAN+rVV10 relaxations in our DFT code (96 atoms): 215 s on 4 vCPUs (AMD EPYC).", "one phase's search with PET-MAD, and its r²SCAN+rVV10 relaxations in our DFT code (96 atoms): 157 s on 8 vCPUs (AMD EPYC).", "r²SCAN+rVV10 relaxations and responses to fields and strains, for 1 phase, in our DFT code (96 atoms): 903 s on 8 vCPUs (AMD EPYC).", "the phases relaxed again in r²SCAN, in our DFT code, with steps from PET-MAD (96 atoms): 44 s on 4 vCPUs (AMD EPYC).", "r²SCAN relaxations and responses to fields and strains, for 1 phase, in our DFT code (96 atoms): 728 s on 8 vCPUs (AMD EPYC).", "the phases relaxed again in PBEsol, in our DFT code, with steps from PET-MAD (96 atoms): 32 s on 4 vCPUs (AMD EPYC).", "PBEsol relaxations and responses to fields and strains, for 1 phase, in our DFT code (96 atoms): 382 s on 8 vCPUs (AMD EPYC).", "the phases relaxed again in LDA, in our DFT code, with steps from PET-MAD (96 atoms): 47 s on 4 vCPUs (AMD EPYC).", "LDA relaxations and responses to fields and strains, for 1 phase, in our DFT code (96 atoms): 335 s on 8 vCPUs (AMD EPYC).", "HSE06 relaxations and responses to fields and strains, for 1 phase, in our DFT code (96 atoms): 147 s on one H200."]}